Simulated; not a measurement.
{"subject": "A step of wet etching: the Al–N bond of Al(NH₂)₂(NH₃)–NHAl(NH₂)₂(NH₃), attacked in water by HCl, with 3 further water molecules", "context": "The cluster is a free molecule that stands for one site of AlN, with no lattice to hold it. A metal starts with at most four neighbours here, fewer than it has in many solids, and so may react far more easily than its film. Its levels include its uptake of water, which is taken to be fast, so they aren't like for like with a nonmetal's. It can take up only the case's own few waters, which it shares with any second metal, so it may still have too few. The etchant is met in hydrochloric acid and the SC-2 clean. Clusters and etchants are crossed systematically, so this needn't be a workable etch, and one step's rate isn't a film's etch rate.", "cluster_smiles": "[NH2][Al]([NH2])(<-[NH3])[NH:2][Al:1]([NH2])([NH2])<-[NH3]", "etchant_smiles": "[ClH:3]", "numbered_atoms": "1 is the centre, 2 leaves it, and 3 or an atom like it attacks. Protons on N, O, S and halogens are free to move, so the names are of the starting forms.", "total_charge": 0, "method": {"search": "A learned potential (OrbMol-v2), with a correction for the solvent that we fitted to DFT, searched at random for the complexes, intermediates and saddles, with protons passing directly or by way of the other molecules. It kept only paths on which the named etchant breaks the named bond, though a water may bind the centre too, and which leave the cluster's other bonds whole. So an attack by another of the molecules, on another bond or on a capping group may be faster. It also left out structures with a further bridge to a metal, which can be much lower. Most of that search ran on a quicker network that we taught to copy the potential, which then refined the lowest. A second search tried more of the waters on each metal, and other ways of sharing them and their protons, at the minima and saddles of the likelier paths, and a third did so again at those that then seemed to decide the barrier. DFT converged those that seemed clearly lower, and ωB97M-V chose among them. B3LYP-D4 binds each of a metal's ligands about 10 kJ/mol more weakly than ωB97M-V. That, and its liking for H₃O⁺, were then allowed for in choosing those forms, the paths and the side wells. All structures are closed shells, so no path by way of radicals, or of the solid's own electrons and holes, was searched.", "structures_and_vibrations": "B3LYP-D4 in PySCF, in a C-PCM continuum of water with SMD's radii (but at least 2 Å for metals), then converged the lowest candidates, followed each saddle downhill to both its ends by relaxations in short steps, and gave the vibrations, by differences of its forces. Its basis is def2-SVP on H to F, and def2-TZVP on heavier atoms without the main groups' f functions, with diffuse functions on N, chalcogens and halogens. Every structure, vibration and energy here is from DFT or beyond. ", "energies": "Final energies are single points by PySCF, in the def2-TZVPD basis with density fitting, in SMD's continuum of water at 25 °C, with SMD18's radii for Br and I and at least 2 Å for each metal. Elements past Kr have def2's scalar-relativistic core potentials, and there is no other relativity, no spin–orbit coupling and no counterpoise correction. The second continuum is C-PCM, with 1.2 times the van der Waals radii (1.32 Å for H, and at least 2.4 Å for metals) and no surface tensions. The values in a vacuum are on the same structures. There most ions with two or more negative charges don't bind their last electrons, which only the basis holds in. CCSD(T) is a composite estimate of its basis limit in a vacuum, with ωB97M-V's solvation energy added: Hartree–Fock in quadruple zeta, MP2's correlation extrapolated from triple and quadruple zeta (both by PySCF), and Psi4's DLPNO-CCSD(T) less its local MP2 in triple zeta, with its normal cut-offs, but for a tight one on pairs and looser ones on triples. The bases are jun-cc-pV(n+d)Z for H, B to F and Al to Cl, cc-pwCVnZ for the d block, and aug-cc-pwCVnZ less its highest diffuse shell for the heavier p block, with core potentials from Cu on. The d block's outer cores and the heavier p block's d shells are correlated, and other cores are frozen. On 14 small reactions of ours, the local approximation was 0.014 eV (0.6% of their mean size) from canonical CCSD(T) on average, and at most 0.04 eV (3%), and bound every complex a little too weakly.", "charges_and_bond_orders": "Charges, Wiberg's bond orders (both in intrinsic atomic orbitals) and frontier levels are ωB97M-V's in SMD. Atoms are numbered by their lines in that point's own structure, and angles are in degrees.", "free_energies": "A free energy adds to each method's energy the zero-point and thermal terms of a rigid rotor and harmonic oscillator, with Grimme's free-rotor entropy for soft modes, at 1 mol/L. Each state is the lowest arrangement that was found for it, with no symmetry number or entropy of conformers, so values are for one bond. Changes of conformer and of hydrogen bonds, the moves of protons away from an intermediate's centre or within the reactants' and products' complexes, and a metal's uptake of water are all taken to be fast.", "barriers_and_rates": "The barrier is the largest rise in free energy along the path, from the separate reactants, their complex, or any intermediate that is reached before that rise's top. B3LYP-D4, with estimated thermal terms, judges which minima off the path are so reached. But where such a minimum seemed deep enough to raise the barrier, and its way in lay within about 30 kJ/mol of that top, ωB97M-V at 25 °C settles it for all methods. Every method's barrier is along the path that is lowest by ωB97M-V, which needn't be its own lowest. Rates are Eyring's, with no tunnelling or recrossing. The continuum is that of pure water at 25 °C at every temperature, which is a rough stand-in for a hot or concentrated bath, and its own entropy is counted in the energy. Bringing molecules together costs a gas's entropy here, so a barrier from the separate reactants probably grows too fast with temperature, by roughly 15 kJ/mol in 100 K, and these rates give no reliable activation energy."}, "known_errors": "These calculations missed their check against measurements, in every method. On 31 measured rates of molecules in water, ωB97M-V's barriers are 13 kJ/mol (17%) off on average, which is over a hundredfold in rate. It orders 49 of 53 clearly different pairs of molecules' rates rightly, but its differences are about as far off as the measured ones are large. Against 19 etch rates of Si, Ge and their compounds, each taken as one site's barrier, it's 27 kJ/mol (30%) off, and orders only 16 of 21 clear pairs rightly, so it doesn't predict selectivities. Its 22 activation energies are 30 kJ/mol (51%) too low on average. No molecule tested an oxidation, fluoride's attack on Si, or any bond of Si or Ge but Si–O, and nothing tested HfO₂, ZrO₂, a low-k film or any III–V compound but AlN. For metals, ωB97M-V's barriers are 15 kJ/mol (29%) too low on average for eight exchanges on dissolved Al and Ga. Against nine etch rates of metals' oxides they are 44 (54%) too low, and order only 8 of 14 clear pairs rightly. In our own tests, three new searches in place of the one, with an earlier and less thorough way of following them up, moved 102 barriers by 4 kJ/mol (6%) on average, 13 of them by over 10, and by at most 26. Converging and vibrating the structures again in a triple-zeta basis on every atom moved 21 smaller cases' barriers by 1.2 kJ/mol (1.4%) on average, and by at most 4. The forces leave out the grid's response. Adding it, on a finer grid, moved 34 structures' free energies by 0.3 kJ/mol on average (0.4% of a typical barrier), and by at most 3.", "separate_reactants": {"about": "The zero of every level is the cluster alone at 1 mol/L, and the etchant together with its waters at 1 mol/L, each in the continuum. That leaves out the coming together of Cl⁻ and H₃O⁺ from a dilute bath, whose free energy is +22 kJ/mol by ωB97M-V at 1 mol/L, from three waters round each. The cluster's form has NH₂(Al) and NH₂(Al)(Al) in place of the named form's NH(Al)(Al) and NH₃(Al), since none was found that is clearly lower by ωB97M-V. Its metal has taken up no more water there, so the other levels include any that it then binds.", "cluster": {"centre": "Al6", "centre's_charge": 1.43, "centre's_neighbours": [{"atoms": "Al6–N5", "group": "NH₂(Al), which leaves", "length_ang": 1.919, "bond_order": 0.46, "charge": -1.05, "hydrogen_bonds_accepted": 0}, {"atoms": "Al6–N7", "group": "NH₂", "length_ang": 1.812, "bond_order": 0.75, "charge": -1.11, "hydrogen_bonds_accepted": 0, "angle_from_the_leaving_atom": 119}, {"atoms": "Al6–N8", "group": "NH₂", "length_ang": 1.807, "bond_order": 0.75, "charge": -1.11, "hydrogen_bonds_accepted": 0, "angle_from_the_leaving_atom": 107}, {"atoms": "Al6–N9", "group": "NH₃", "length_ang": 1.961, "bond_order": 0.4, "charge": -0.84, "hydrogen_bonds_accepted": 0, "angle_from_the_leaving_atom": 98}], "highest_filled_eV": -8.547, "lowest_empty_eV": 0.521}, "etchant_with_its_waters": {"molecules": "Cl⁻ + H₃O⁺ + 2 H₂O", "highest_filled_eV": -9.665}}, "mechanism": "direct: no adduct of the new group was found to lie on the path", "lowest_path_found": [{"point": "the reactants' complex", "molecules": "Al₂H₂₂N₇O₃⁺ + Cl⁻", "free_energy_at_25_C_kJ_per_mol": {"ωB97M-V": -318.7, "PBE0-D3(BJ)": -303.9, "r²SCAN-D4": -314.1, "LC-ωPBE-D3(BJ)": -324.2, "ωB97M-V in C-PCM": -309.7}, "energy_without_thermal_terms_by_ωB97M-V_kJ_per_mol": -417.0, "centre": "Al6", "centre's_charge": 1.39, "centre's_neighbours": [{"atoms": "Al6–N5", "group": "NH₂(Al), which leaves", "length_ang": 2.048, "bond_order": 0.39, "charge": -1.01, "hydrogen_bonds_accepted": 0}, {"atoms": "Al6–N7", "group": "NH₃", "length_ang": 2.115, "bond_order": 0.32, "charge": -0.79, "hydrogen_bonds_accepted": 0, "angle_from_the_leaving_atom": 88}, {"atoms": "Al6–N8", "group": "NH₃", "length_ang": 2.101, "bond_order": 0.34, "charge": -0.8, "hydrogen_bonds_accepted": 0, "angle_from_the_leaving_atom": 87}, {"atoms": "Al6–N9", "group": "NH₃", "length_ang": 2.051, "bond_order": 0.35, "charge": -0.81, "hydrogen_bonds_accepted": 0, "angle_from_the_leaving_atom": 91}, {"atoms": "Al6–O11", "group": "OH", "length_ang": 1.864, "bond_order": 0.52, "charge": -1.02, "hydrogen_bonds_accepted": 0, "angle_from_the_leaving_atom": 174}, {"atoms": "Al6–O13", "group": "OH", "length_ang": 1.857, "bond_order": 0.51, "charge": -0.98, "hydrogen_bonds_accepted": 1, "angle_from_the_leaving_atom": 89}]}, {"point": "saddle 1", "what": "Between the two ends of its descents, Al6–Cl10 forms and Al6–N5 breaks.", "unstable_mode_per_cm": "200i", "that_mode_mostly_changes": ["N5–Al6"], "free_energy_at_25_C_kJ_per_mol": {"ωB97M-V": -217.6, "PBE0-D3(BJ)": -196.7, "r²SCAN-D4": -210.4, "LC-ωPBE-D3(BJ)": -218.7, "ωB97M-V in C-PCM": -203.9}, "energy_without_thermal_terms_by_ωB97M-V_kJ_per_mol": -303.8, "centre": "Al6", "centre's_charge": 1.29, "centre's_neighbours": [{"atoms": "Al6–N5", "group": "NH₂(Al), which leaves", "length_ang": 2.86, "bond_order": 0.13, "charge": -1.05, "hydrogen_bonds_accepted": 0}, {"atoms": "Al6–N7", "group": "NH₃", "length_ang": 2.028, "bond_order": 0.36, "charge": -0.82, "hydrogen_bonds_accepted": 0, "angle_from_the_leaving_atom": 87}, {"atoms": "Al6–N8", "group": "NH₃", "length_ang": 2.018, "bond_order": 0.36, "charge": -0.8, "hydrogen_bonds_accepted": 0, "angle_from_the_leaving_atom": 71}, {"atoms": "Al6–N9", "group": "NH₂", "length_ang": 1.875, "bond_order": 0.6, "charge": -1.08, "hydrogen_bonds_accepted": 1, "angle_from_the_leaving_atom": 79}, {"atoms": "Al6–Cl10", "group": "Cl", "length_ang": 2.441, "bond_order": 0.53, "charge": -0.63, "hydrogen_bonds_accepted": 0, "angle_from_the_leaving_atom": 83}, {"atoms": "Al6–O13", "group": "OH", "length_ang": 1.808, "bond_order": 0.58, "charge": -1.01, "hydrogen_bonds_accepted": 0, "angle_from_the_leaving_atom": 170}]}, {"point": "the products' complex", "molecules": "AlH₁₁N₃O₂Cl + AlH₁₁N₄O", "free_energy_at_25_C_kJ_per_mol": {"ωB97M-V": -275.7, "PBE0-D3(BJ)": -259.4, "r²SCAN-D4": -271.7, "LC-ωPBE-D3(BJ)": -277.9, "ωB97M-V in C-PCM": -268.0}, "energy_without_thermal_terms_by_ωB97M-V_kJ_per_mol": -363.1, "centre": "Al6", "centre's_charge": 1.34, "centre's_neighbours": [{"atoms": "Al6–N5", "group": "NH₂(Al), which leaves", "length_ang": 4.276, "bond_order": 0, "charge": -1.08, "hydrogen_bonds_accepted": 1}, {"atoms": "Al6–N7", "group": "NH₃", "length_ang": 2.027, "bond_order": 0.37, "charge": -0.81, "hydrogen_bonds_accepted": 0}, {"atoms": "Al6–N8", "group": "NH₃", "length_ang": 2.071, "bond_order": 0.34, "charge": -0.8, "hydrogen_bonds_accepted": 0}, {"atoms": "Al6–N9", "group": "NH₃", "length_ang": 2.033, "bond_order": 0.36, "charge": -0.81, "hydrogen_bonds_accepted": 0}, {"atoms": "Al6–Cl10", "group": "Cl", "length_ang": 2.701, "bond_order": 0.37, "charge": -0.73, "hydrogen_bonds_accepted": 0}, {"atoms": "Al6–O11", "group": "OH", "length_ang": 1.825, "bond_order": 0.55, "charge": -1.02, "hydrogen_bonds_accepted": 0}, {"atoms": "Al6–O13", "group": "OH", "length_ang": 1.818, "bond_order": 0.53, "charge": -0.98, "hydrogen_bonds_accepted": 1}]}], "barrier": {"at_25_C_kJ_per_mol": {"ωB97M-V": 101.1, "PBE0-D3(BJ)": 107.2, "r²SCAN-D4": 103.7, "LC-ωPBE-D3(BJ)": 105.6, "ωB97M-V in C-PCM": 105.8}, "range_over_the_methods_kJ_per_mol": 6.1, "that_range_as_percent_of_ωB97M-V's_barrier": 6, "by_ωB97M-V_it_runs": "from the reactants' complex to saddle 1", "its_parts_by_ωB97M-V_kJ_per_mol": {"energy_in_a_vacuum": 122.2, "the_continuum": -9.1, "zero_point_energy": -9.5, "thermal_enthalpy": 1.3, "minus_T_times_entropy": -3.8}, "the_same_rise_by_the_structures'_B3LYP-D4_kJ_per_mol": 111.5}, "rates": [{"celsius": 25, "barrier_by_ωB97M-V_kJ_per_mol": 101.1, "log10_of_the_rate_per_second_with_1_mol_per_L_of_etchant_with_its_parts_together": {"ωB97M-V": -4.9, "PBE0-D3(BJ)": -6.0, "r²SCAN-D4": -5.4, "LC-ωPBE-D3(BJ)": -5.7, "ωB97M-V in C-PCM": -5.7}}, {"celsius": 80, "barrier_by_ωB97M-V_kJ_per_mol": 100.6, "log10_of_the_rate_per_second_with_1_mol_per_L_of_etchant_with_its_parts_together": {"ωB97M-V": -2.0, "PBE0-D3(BJ)": -2.9, "r²SCAN-D4": -2.4, "LC-ωPBE-D3(BJ)": -2.7, "ωB97M-V in C-PCM": -2.7}}], "net_reaction": {"about": "That bond's reaction with the neutral reagent, between separate molecules in the continuum with no explicit water, each at 1 mol/L but for water, which is pure. The form of [NH2][Al]([NH2])(<-[NH3])[NH][Al]([NH2])([NH2])<-[NH3] that is used has NH₂(Al) and NH₂(Al)(Al) in place of the named form's NH(Al)(Al) and NH₃(Al), since none was found that is clearly lower by ωB97M-V. Against eight measured equilibria, ωB97M-V's net reactions are 28 kJ/mol (109%) too favourable for the four in which HF replaces a borate's OH, and 6 (47%) off on average for the rest.", "smiles": "Cl + [NH2][Al]([NH2])(<-[NH3])[NH][Al]([NH2])([NH2])<-[NH3] >> [NH2][Al]([NH2])(<-[NH3])[Cl] + [NH2][Al]([NH2])([NH2])<-[NH3]", "free_energy_at_25_C_kJ_per_mol": {"ωB97M-V": -100.2, "PBE0-D3(BJ)": -95.5, "r²SCAN-D4": -97.3, "LC-ωPBE-D3(BJ)": -96.6, "CCSD(T)": -102.6, "ωB97M-V in C-PCM": -100.0}, "energy_without_thermal_terms_by_ωB97M-V_kJ_per_mol": -89.2}, "other_saddles_or_held_points": {"about": "These are the structures' own B3LYP-D4 energies, with no thermal terms, above the reactants' complex. None is on the paths above.", "list": [{"between": ["the reactants' complex", "an intermediate with the bond whole, and a new group other than water on the metal"], "is_a_saddle": true, "energy_kJ_per_mol": 79.2, "changing_bonds_ang": ["Al–Cl 3.32"]}, {"between": ["the reactants' complex", "an intermediate with the bond whole, and a new group other than water on the metal"], "is_a_saddle": true, "energy_kJ_per_mol": 89.5, "changing_bonds_ang": ["Al–Cl 3.35"]}, {"between": ["the products' complex", "an intermediate with the bond whole, and a new group other than water on the metal"], "is_a_saddle": true, "energy_kJ_per_mol": 134.5, "changing_bonds_ang": ["N–Al 3.14"]}]}, "starts_in_the_search": 11197, "series": ["M(NH₂)₂(NH₃)–NHM(NH₂)₂(NH₃), in which what changes is the element M", "Al(NH₂)₂(NH₃)–NHAl(NH₂)₂(NH₃) with each etchant"], "structures_ang": {"the separate cluster": ["N -0.288 0.144 -3.298", "Al -0.572 0.514 -1.523", "N -0.086 2.144 -0.761", "N -2.333 0.245 -1.113", "N 0.661 -0.712 -0.620", "Al 0.566 -0.879 1.289", "N 1.920 -1.716 2.155", "N -1.065 -1.556 1.669", "N 0.776 1.016 1.747", "H -0.807 0.620 -4.036", "H 0.639 -0.074 -3.661", "H 0.790 2.569 -1.072", "H -0.787 2.887 -0.780", "H -2.863 -0.549 -1.466", "H 1.614 -0.431 -0.881", "H -2.744 0.535 -0.227", "H 0.549 -1.642 -1.037", "H 2.840 -1.302 2.295", "H 2.007 -2.729 2.211", "H -1.889 -1.361 1.104", "H -1.352 -1.898 2.584", "H 0.412 1.588 0.933", "H 0.258 1.290 2.587", "H 1.750 1.297 1.901"], "the reactants' complex": ["N -0.176 0.014 2.845", "Al 1.374 0.077 1.460", "N 1.493 -1.767 1.501", "N 2.864 0.154 0.012", "N 0.141 0.943 0.241", "Al -1.354 -0.006 -0.789", "N -2.405 1.828 -0.826", "N -0.461 0.707 -2.552", "N -0.230 -1.715 -0.949", "Cl 2.311 -1.099 -3.071", "O -2.707 -0.711 -1.861", "O 2.379 1.188 2.453", "O -2.098 -0.512 0.835", "H -0.397 0.917 3.273", "H -1.018 -0.282 2.316", "H 2.299 -2.273 1.136", "H 1.081 -2.329 2.244", "H 3.721 -0.297 0.347", "H 2.639 -0.291 -0.892", "H 3.125 1.119 -0.205", "H -0.249 1.708 -2.547", "H -1.840 2.680 -0.777", "H -3.059 1.873 -0.040", "H -1.089 0.552 -3.344", "H 0.424 0.229 -2.787", "H 0.303 -1.893 -0.074", "H 0.472 -1.707 -1.702", "H -0.829 -2.527 -1.113", "H -0.355 1.646 0.796", "H -3.066 -1.541 -1.525", "H -2.974 1.907 -1.673", "H -0.031 -0.644 3.614", "H 2.025 1.424 3.320", "H -2.987 -0.879 0.759", "H 0.677 1.505 -0.424"], "saddle 1": ["N -2.525 1.065 2.280", "Al -1.444 0.004 0.774", "N -1.561 -1.593 2.253", "N 0.265 0.579 1.792", "N -0.395 -1.137 -0.366", "Al 2.010 -0.180 -1.583", "N 1.337 1.697 -1.209", "N 0.558 -0.279 -2.980", "N 2.571 -0.374 0.196", "Cl 2.371 -2.547 -2.056", "O -3.125 -0.459 0.108", "O -1.290 1.625 -0.179", "O 3.366 0.406 -2.626", "H -2.047 1.178 3.177", "H -3.423 0.621 2.483", "H -1.851 -1.357 3.206", "H 0.370 0.587 -3.492", "H 0.333 0.265 2.762", "H 0.368 1.596 1.818", "H 1.105 0.204 1.289", "H -3.071 -1.067 -0.641", "H 1.917 2.170 -0.511", "H 1.348 2.296 -2.038", "H -0.264 -0.521 -2.413", "H 0.702 -1.024 -3.665", "H -2.231 -2.287 1.914", "H 2.985 -1.277 0.431", "H 3.247 0.335 0.489", "H 0.355 -1.652 0.096", "H -0.667 -2.082 2.337", "H 0.356 1.701 -0.840", "H -2.737 2.008 1.946", "H -1.923 1.659 -0.906", "H 3.914 -0.307 -2.978", "H -0.925 -1.856 -0.865"], "the products' complex": ["N -0.977 0.622 2.196", "Al 1.104 0.625 2.088", "N 1.081 -1.207 1.742", "N 3.207 0.583 1.930", "N 1.009 1.874 0.698", "Al -1.144 -0.868 -1.777", "N -0.647 1.092 -1.635", "N -2.814 -0.245 -2.831", "N 0.765 -1.268 -1.204", "Cl -0.008 -0.694 -4.222", "O -1.495 -2.613 -2.180", "O 1.316 1.224 3.781", "O -1.945 -0.821 -0.145", "H -1.367 0.144 1.360", "H -1.389 1.559 2.225", "H 1.905 -1.780 1.921", "H 0.267 -1.770 1.991", "H 3.525 0.285 1.004", "H 3.626 1.502 2.098", "H 3.637 -0.057 2.603", "H -2.571 -0.049 -3.806", "H -1.457 1.702 -1.496", "H -0.187 1.415 -2.490", "H -3.516 -0.989 -2.848", "H -3.280 0.589 -2.463", "H 0.890 -1.247 -0.162", "H 1.455 -0.625 -1.599", "H 1.040 -2.200 -1.519", "H 0.325 2.625 0.800", "H -1.097 -2.870 -3.023", "H 0.004 1.299 -0.838", "H -1.341 0.126 3.013", "H 0.503 1.395 4.274", "H -2.294 -1.673 0.145", "H 1.868 2.316 0.367"]}, "run_times": ["search by a learned potential (OrbMol-v2) plus a model of solvation (35 atoms): 905 s on 32 vCPUs (AMD EPYC).", "convergence of saddles, with the descents to their ends, by B3LYP-D4 in C-PCM water, in PySCF, 11 runs (35 atoms): 188 to 3,086 s each on 16 vCPUs (AMD EPYC, Intel Xeon).", "relaxation of the lowest candidates by B3LYP-D4 in C-PCM water, in PySCF, 2 runs (35 atoms): 728 to 754 s each on 16 vCPUs (Intel Xeon).", "search by a learned potential (OrbMol-v2) plus a model of solvation, 10 runs (11 to 35 atoms): 23 to 1,455 s each on 16 vCPUs (AMD EPYC, Intel Xeon).", "vibrations by B3LYP-D4 in C-PCM water, in PySCF, 4 runs (35 atoms): 879 to 1,331 s each on 32 vCPUs (AMD EPYC).", "def2-TZVPD single points in PySCF, in four functionals in SMD water, and in ωB97M-V also in C-PCM and a vacuum, 8 runs (35 atoms): 801 to 1,212 s each on 8 vCPUs (AMD EPYC, Intel Xeon).", "relaxation of the lowest candidates by B3LYP-D4 in C-PCM water, in PySCF, 2 runs (24 atoms): 136 to 383 s each on 8 vCPUs (AMD EPYC, Intel Xeon).", "vibrations by B3LYP-D4 in C-PCM water, in PySCF, 2 runs (24 atoms): 477 to 552 s each on 16 vCPUs (AMD EPYC).", "def2-TZVPD single points in PySCF, in four functionals in SMD water, and in ωB97M-V also in C-PCM and a vacuum, 6 runs (2 to 24 atoms): 9 to 845 s each on 4 vCPUs (AMD EPYC).", "relaxation of the lowest candidates by B3LYP-D4 in C-PCM water, in PySCF, 4 runs (2 to 14 atoms): 16 to 324 s each on 4 vCPUs (AMD EPYC, Intel Xeon).", "vibrations by B3LYP-D4 in C-PCM water, in PySCF, 4 runs (2 to 14 atoms): 7 to 288 s each on 4 vCPUs (AMD EPYC, Intel Xeon).", "search by a learned potential (OrbMol-v2) plus a model of solvation (2 atoms): 9 s on 4 vCPUs (AMD EPYC)."]}